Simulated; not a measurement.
{"title": "HF breaking the Ge–Ge back bond of (*Ge)₃GeCl, on Ge(111), with one H on each top Ge atom", "sort": "cleavage of a back bond", "process": "chemical etching, by neutral molecules or atoms in a vacuum, with no ions, light or solvent", "equation": "(*Ge)₃GeCl + HF(g) → (*Ge)₂GeClF + *GeH", "notation": "A star marks an atom that is bound to the rest of the solid, a dot a dangling bond, and (g) one molecule or atom in the gas.", "surface": "Ge(111), with one H on each top Ge atom. On the reacting Ge atom, Cl took the place of H.", "molecules": ["HF, hydrogen fluoride"], "series": [{"series": "A molecule breaks one of a surface atom's bonds (the proton's relay: none; the surface: Ge(111), with one H on each top Ge atom; the site: 1; the bond: to *Ge (a back bond); the atom's end groups: Cl; the atom's bonds to the solid: 3)", "what_changes": "the etchant", "here": "HF"}, {"series": "A molecule breaks one of a surface atom's bonds (the etchant: HF; the proton's relay: none; the surface: Ge(111), with one H on each top Ge atom; the site: 1; the bond: to *Ge (a back bond); the atom's bonds to the solid: 3)", "what_changes": "the atom's end groups", "here": "Cl"}, {"series": "A molecule breaks one of a surface atom's bonds (the etchant: HF; the proton's relay: none; the atom's end groups: Cl; the atom's bonds to the solid: 3; the kind of bond: one to the solid)", "what_changes": "the surface and its site, and where an atom has unlike bonds the one that breaks", "here": "Ge(111), with one H on each top Ge atom; site 1; (*Ge)₃GeCl; bond to *Ge (a back bond)"}], "method": {"slab": "The slab was cut from the bulk crystal, with 3 bilayers and an H-capped back. The lowest bilayer and its H are held. For this record DFT relaxed all but the 27 held atoms of the slab's 72 (Ge₅₄H₁₇Cl), in a periodic cell of 12.00 by 12.00 Å at 120° (1.25 nm²) that is 27.5 Å high.", "dft": "Plane-wave PAW DFT, with a cutoff of 570 eV (around which the plane waves fade out), a 2×2 mesh of k-points shifted from Γ by 0.5 and 0.5 of a step, Gaussian smearing of 0.01 eV and a dipole correction. Each gas is one molecule in a box, at the same cutoff. Structures were converged on r²SCAN+rVV10's own forces, to 0.03 eV/Å unless a doubt says otherwise, by our optimiser, in which a learned potential only chooses the next point. Each energy is then a single point with a search for lower electronic states, magnetic ones included. The values in HSE06-D3(BJ), rev-vdW-DF2, RPBE and ωB97M-V are such single points on r²SCAN+rVV10's structures, and not those methods' own minima or saddles. RPBE has no dispersion term, so can put a state that dispersion binds, as it does a large adsorbed molecule, far too high.", "search": "Paths were searched with the potential PET-MAD (PET-MAD-S 1.6, learned from r²SCAN without spin), with D3(BJ) added. From 3 choices of reacting atoms it relaxed 102 poses with the bonds half made, tried to climb from 8 of them to saddles, and drove the bonds from 10 other starts, and found 18 paths, repeats included. 4 of the lowest paths were then tried in DFT. The record gives one that runs downhill from the gas if there is one, and otherwise the lowest, preferring those without side reactions. Each saddle has a negative curvature in DFT, and was followed down on both sides. A lower path, or another reaction altogether, may exist. Any barrier between the gas and the path's start wasn't searched for in DFT. Beside those counts, a second search from 26 new starts, with another learned potential, offered DFT one further path.", "zero_point_terms": "They are harmonic, from the vibrations of 12 atoms at and around the reacting bonds, with all the others held.", "warnings": "The optimiser's points go through the program's interface for dynamics, which can warn of a trajectory's energy whenever the search jumps to an unrelated structure. A real change of electronic state at a given structure shows against its single point, and is then listed as a doubt."}, "known_errors": ["Where 17 saddles from the same search were set against experiments, mostly for small molecules on silicon and metals, r²SCAN+rVV10's energy from the gas was off by 0.38 eV on average (70% of their mean size), and too low in 16. Against seven measured activation energies of eliminations from silanes, halodisilanes and germanes in the gas, r²SCAN+rVV10 with zero-point terms was off by 0.18 eV on average (8%), and missed our mark on the changes between like reactions (0.28 eV off, or about 100% of their mean size). On those molecules ωB97M-V (7%) and CCSD(T) (5%) met our marks. The highest step of one atom's removal didn't predict the measured activation energies of eight whole etches of Si and SiO₂, and missed our mark. Three of those, all by halogens or their atoms, had a stage for which no path to a stable product was found, and the other five were off by 0.8 eV on average (about 80%).", "In a random 44 steps with a whole barrier, a harder search from another seed moved that by a mean 0.04 eV (3%), and lowered no highest saddle by over 0.05 eV, but in two it found only a barrier 0.3 or 0.5 eV (5 or 48%) higher. Of eight with a partial or stray path, it lowered one by 1.05 eV (75% of those barriers' mean). Of 11 with no barrier, it gave a saddle in one. ", "Energies are electronic ones, extrapolated to no smearing, with no zero-point, thermal or entropy terms and no spin–orbit coupling. They hold for this slab and coverage, and the slab's size wasn't varied for this case."], "reacting_bonds": {"mechanism_searched": "The reacting Ge atom gains F, and the Ge atom from which it parts gains H.", "site_and_mechanism": "directly", "bonds_to_form": ["Ge46–F73", "Ge39–H74"], "bonds_to_break": ["F73–H74", "Ge46–Ge39"]}, "outcome": "One saddle was found on the path.", "values": [{"quantity": "barrier", "definition": "The energy of the saddle less that of the path's start.", "eV": {"r²SCAN+rVV10": 2.15, "HSE06-D3(BJ)": 2.39, "rev-vdW-DF2": 2.11, "RPBE": 2.34, "ωB97M-V": 2.39}, "agreement": "The slab's 4 methods with dispersion span 0.28 eV, or 13% of r²SCAN+rVV10's value.", "zero_point_term_to_add_eV": {"r²SCAN+rVV10": -0.14}}, {"quantity": "saddle's energy from the gas", "definition": "The energy of the saddle less that of the reactants apart. It's negative where the saddle lies below the gas's level.", "eV": {"r²SCAN+rVV10": 1.85, "HSE06-D3(BJ)": 2.11, "rev-vdW-DF2": 1.82, "RPBE": 2.25, "ωB97M-V": 2.12}, "agreement": "The slab's 4 methods with dispersion agree on the sign, and span 0.30 eV, or 16% of r²SCAN+rVV10's value. RPBE, without dispersion, has the same sign as r²SCAN+rVV10.", "zero_point_term_to_add_eV": {"r²SCAN+rVV10": -0.08}}, {"quantity": "reverse barrier", "definition": "The energy of the saddle less that of the path's end.", "eV": {"r²SCAN+rVV10": 1.35, "HSE06-D3(BJ)": 1.38, "rev-vdW-DF2": 1.24, "RPBE": 1.28, "ωB97M-V": 1.56}, "agreement": "The slab's 4 methods with dispersion span 0.32 eV, or 24% of r²SCAN+rVV10's value.", "zero_point_term_to_add_eV": {"r²SCAN+rVV10": -0.09}}, {"quantity": "adsorption energy", "definition": "The energy of the path's start less that of the reactants apart. It's negative where the gas binds, before it reacts. Only places near the reacting sites were searched.", "eV": {"r²SCAN+rVV10": -0.31, "HSE06-D3(BJ)": -0.28, "rev-vdW-DF2": -0.28, "RPBE": -0.09, "ωB97M-V": -0.27}, "agreement": "The slab's 4 methods with dispersion agree on the sign, and span 0.04 eV, or 13% of r²SCAN+rVV10's value. RPBE, without dispersion, has the same sign as r²SCAN+rVV10.", "zero_point_term_to_add_eV": {"r²SCAN+rVV10": 0.06}}, {"quantity": "reaction energy", "definition": "The energy of the path's end less that of the reactants apart. It's negative where the step releases energy. The product is the minimum in which this path ends, and may not be the lowest.", "eV": {"r²SCAN+rVV10": 0.5, "HSE06-D3(BJ)": 0.73, "rev-vdW-DF2": 0.59, "RPBE": 0.97, "ωB97M-V": 0.57}, "agreement": "The slab's 4 methods with dispersion agree on the sign, and span 0.23 eV, or 46% of r²SCAN+rVV10's value. RPBE, without dispersion, has the same sign as r²SCAN+rVV10.", "zero_point_term_to_add_eV": {"r²SCAN+rVV10": 0.01}}, {"quantity": "reaction energy to the lowest product found", "definition": "The same equation's energy, to the lowest product found, which another step's search on this surface had reached in another program, and DFT relaxed again here. No path to that product was calculated. This case's series take this value. Its route or site: directly. In it Ge37 is bonded to H74, Ge28, Ge52 and Ge47; Ge46 is bonded to F73, Cl72, Ge40 and Ge39; F73 is bonded to Ge46; H74 is bonded to Ge37.", "eV": {"r²SCAN+rVV10": 0.44, "HSE06-D3(BJ)": 0.67, "rev-vdW-DF2": 0.56, "RPBE": 0.98, "ωB97M-V": 0.48}, "agreement": "The slab's 4 methods with dispersion agree on the sign, and span 0.23 eV, or 52% of r²SCAN+rVV10's value. RPBE, without dispersion, has the same sign as r²SCAN+rVV10."}], "rate_constants": {"about": "log₁₀ of rates in s⁻¹ over one saddle at one site, by harmonic transition-state theory. Each takes its method's energies, and r²SCAN+rVV10's quantum vibrations of the atoms that the zero-point terms cover, with those under 50 cm⁻¹ raised to that. The spread is that of the methods with dispersion. It isn't the whole error, since tunnelling, other paths, anharmonic motion and the other atoms' entropy are left out. None is given where a barrier is too low for the theory, or from a molecule that the method binds by under 3kT. They haven't been checked against measurements, and aren't rates of growth or etching.", "tables": [{"of": "From the gas over the saddle. It's for a free site and an ideal gas at 1 Torr, and holds while adsorbed molecules mostly desorb again. None is given where they would mostly fill the site.", "rates": [{"celsius": 25, "log10_per_second": {"r²SCAN+rVV10": -26.8, "HSE06-D3(BJ)": -31.2, "rev-vdW-DF2": -26.4, "RPBE": -33.6, "ωB97M-V": -31.5}, "spread_in_decades": 5.1}, {"celsius": 250, "log10_per_second": {"r²SCAN+rVV10": -14.1, "HSE06-D3(BJ)": -16.6, "rev-vdW-DF2": -13.9, "RPBE": -18.0, "ωB97M-V": -16.8}, "spread_in_decades": 2.9}, {"celsius": 600, "log10_per_second": {"r²SCAN+rVV10": -7.2, "HSE06-D3(BJ)": -8.7, "rev-vdW-DF2": -7.1, "RPBE": -9.5, "ωB97M-V": -8.8}, "spread_in_decades": 1.7}]}, {"of": "From the path's start over the saddle. The molecule can desorb instead, so this doesn't rank gases by how readily they react.", "rates": [{"celsius": 25, "log10_per_second": {"r²SCAN+rVV10": -22.1, "HSE06-D3(BJ)": -26.1, "rev-vdW-DF2": -21.3, "RPBE": null, "ωB97M-V": -26.2}, "spread_in_decades": 4.9}, {"celsius": 250, "log10_per_second": {"r²SCAN+rVV10": -7.5, "HSE06-D3(BJ)": -9.8, "rev-vdW-DF2": -7.1, "RPBE": null, "ωB97M-V": -9.9}, "spread_in_decades": 2.8}, {"celsius": 600, "log10_per_second": {"r²SCAN+rVV10": 0.3, "HSE06-D3(BJ)": null, "rev-vdW-DF2": null, "RPBE": null, "ωB97M-V": null}}]}, {"of": "Backwards from the path's end over the saddle.", "rates": [{"celsius": 25, "log10_per_second": {"r²SCAN+rVV10": -8.5, "HSE06-D3(BJ)": -9.0, "rev-vdW-DF2": -6.7, "RPBE": -7.3, "ωB97M-V": -12.1}, "spread_in_decades": 5.4}, {"celsius": 250, "log10_per_second": {"r²SCAN+rVV10": 0.8, "HSE06-D3(BJ)": 0.6, "rev-vdW-DF2": 1.9, "RPBE": 1.5, "ωB97M-V": -1.2}, "spread_in_decades": 3.1}, {"celsius": 600, "log10_per_second": {"r²SCAN+rVV10": 5.8, "HSE06-D3(BJ)": 5.7, "rev-vdW-DF2": 6.5, "RPBE": 6.2, "ωB97M-V": 4.6}, "spread_in_decades": 1.9}]}]}, "states": {"about": "All of these are r²SCAN+rVV10's, unless a key names another method. An atom's number is its place in the cell, and a bonded neighbour is any atom within about 1.3 times the sum of the covalent radii, which at a saddle can be a mere contact. Energies count from the surface before the step, with any arriving gas far away. An imaginary wavenumber is from DFT's curvature along a direction that the optimiser's model gave, so its size is a lower limit. Stiff vibrations are the harmonic ones above 1300 cm⁻¹, of the atoms around the reacting bonds alone. Bader's charges are left out where their basins were doubtful, and on a slab with covalent bonds between like atoms, where their signs can mislead. Löwdin's are on another scale, and are too positive by the electrons that their orbitals miss, as their mean shows. A slab's gap and edges are those of the whole thin slab at its k-points, surface states and underside included, so they aren't the material's own. Those points omit Γ, so they can overstate even the slab's gap, and serve only to compare states. Where a molecule has no bound empty level, its LUMO is a state of its box. The dipole is the whole cell's, and is positive where its positive end is on top.", "in_order": [{"state": "the surface before the step", "is": "a minimum", "lengths_Å": {"Ge46–Ge39": 2.44}, "stiff_vibrations_per_cm": [2051, 2054], "bonded_neighbours_Å": {"Ge39": "Ge54 2.44, Ge48 2.44, Ge46 2.44, Ge30 2.44", "Ge46": "Cl72 2.20, Ge40 2.44, Ge39 2.44, Ge37 2.44"}, "loewdin_charges_e": {"Ge39": 0.01, "Ge46": 0.32, "mean of all atoms": 0.03}, "gap_eV": {"r²SCAN+rVV10": 1.48, "HSE06-D3(BJ)": 1.82}, "band_edges_from_the_vacuum_eV": {"r²SCAN+rVV10": {"highest_filled": -4.99, "lowest_empty": -3.51}, "HSE06-D3(BJ)": {"highest_filled": -5.16, "lowest_empty": -3.34}}, "dipole_e_Å": -0.2}, {"state": "the arriving gas", "is": "a molecule of HF", "lengths_Å": {"F73–H74": 0.92}, "stiff_vibrations_per_cm": [4095], "bonded_neighbours_Å": {"F73": "H74 0.92", "H74": "F73 0.92"}, "loewdin_charges_e": {"F73": -0.46, "H74": 0.53, "mean of all atoms": 0.04}, "homo_lumo_gap_eV": {"r²SCAN+rVV10": 9.73, "HSE06-D3(BJ)": 10.74}}, {"state": "the path's start", "is": "a minimum", "energy_eV": -0.31, "lengths_Å": {"Ge46–F73": 4.11, "Ge39–H74": 4.09, "F73–H74": 0.94, "Ge46–Ge39": 2.44}, "stiff_vibrations_per_cm": [2053, 2093, 3673], "bonded_neighbours_Å": {"Ge39": "Ge54 2.44, Ge48 2.44, Ge46 2.44, Ge30 2.45", "Ge46": "Cl72 2.24, Ge37 2.44, Ge39 2.44, Ge40 2.44", "F73": "H74 0.94", "H74": "F73 0.94"}, "loewdin_charges_e": {"Ge39": 0.01, "Ge46": 0.29, "F73": -0.48, "H74": 0.46, "mean of all atoms": 0.03}, "gap_eV": {"r²SCAN+rVV10": 1.48, "HSE06-D3(BJ)": 1.82}, "dipole_e_Å": -0.33}, {"state": "the saddle", "is": "a saddle", "energy_eV": 1.85, "lengths_Å": {"Ge46–F73": 1.99, "Ge39–H74": 1.75, "F73–H74": 1.17, "Ge46–Ge39": 3.09}, "angles_deg": {"H74–F73–Ge46": 77, "Ge39–Ge46–F73": 66, "F73–H74–Ge39": 175, "Ge46–Ge39–H74": 40}, "imaginary_wavenumber_per_cm": 725, "stiff_vibrations_per_cm": [2045, 2049], "bonded_neighbours_Å": {"Ge39": "H74 1.75, Ge30 2.42, Ge54 2.42, Ge48 2.44", "Ge46": "F73 1.99, Cl72 2.22, Ge40 2.44, Ge37 2.46", "F73": "H74 1.17, Ge46 1.99", "H74": "F73 1.17, Ge39 1.75"}, "loewdin_charges_e": {"Ge39": -0.15, "Ge46": 0.61, "F73": -0.41, "H74": 0.27, "mean of all atoms": 0.03}, "gap_eV": {"r²SCAN+rVV10": 1.37, "HSE06-D3(BJ)": 1.74}, "dipole_e_Å": -0.31}, {"state": "the path's end", "is": "a minimum", "energy_eV": 0.5, "lengths_Å": {"Ge46–F73": 1.77, "Ge39–H74": 1.55, "F73–H74": 2.38, "Ge46–Ge39": 3.37}, "stiff_vibrations_per_cm": [1968, 2069, 2072], "bonded_neighbours_Å": {"Ge39": "H74 1.55, Ge30 2.39, Ge54 2.42, Ge48 2.42", "Ge46": "F73 1.77, Cl72 2.20, Ge40 2.47, Ge37 2.47", "F73": "Ge46 1.77", "H74": "Ge39 1.55"}, "loewdin_charges_e": {"Ge39": 0.15, "Ge46": 0.77, "F73": -0.48, "H74": -0.08, "mean of all atoms": 0.03}, "gap_eV": {"r²SCAN+rVV10": 1.55, "HSE06-D3(BJ)": 1.89}, "dipole_e_Å": -0.33}]}, "structures": {"about": "Positions in Å of the reacting groups and the atoms that hold them, with the vacuum along +z. The minima and saddles are r²SCAN+rVV10's. The slab is periodic in its plane, so two bonded atoms may be printed a cell apart.", "the path's start": "Ge30 4.01 4.61 11.61; Ge37 1.97 8.10 14.03; Ge39 4.01 4.58 14.06; Ge40 6.04 8.10 14.06; Ge46 4.00 6.93 14.72; Ge48 6.02 3.44 14.86; Ge54 2.00 3.46 14.85; Cl72 3.89 7.00 16.96; F73 6.41 5.51 17.73; H74 5.62 5.98 17.54", "the saddle": "Ge30 4.01 4.65 11.59; Ge37 1.91 8.11 14.12; Ge39 4.00 4.64 14.01; Ge40 6.11 8.16 14.10; Ge46 4.03 7.49 15.19; Ge48 5.96 3.39 14.76; Ge54 2.05 3.45 14.79; Cl72 3.95 8.76 17.02; F73 4.40 6.06 16.53; H74 4.30 5.47 15.52", "the path's end": "Ge30 4.00 4.52 11.48; Ge37 1.95 8.18 14.17; Ge39 4.01 4.54 13.87; Ge40 6.06 8.18 14.17; Ge46 4.01 7.55 15.39; Ge48 6.00 3.54 14.81; Ge54 2.02 3.54 14.81; Cl72 4.00 8.80 17.20; F73 4.01 6.04 16.30; H74 4.01 6.08 13.93"}, "run_times": ["r²SCAN+rVV10 relaxation, with the learned potential PET-MAD choosing the steps, 6 runs (72 to 74 atoms): 47 to 252 s each on 16 vCPUs (AMD EPYC, Intel Xeon, Intel Xeon 6975P-C).", "r²SCAN+rVV10 single point, with a search for lower electronic states, 9 runs (72 to 74 atoms): 114 to 518 s each on 16 vCPUs (AMD EPYC, Intel Xeon, Intel Xeon Platinum 8124M).", "search for the step's paths with the learned potential PET-MAD and D3(BJ) (74 atoms): 567 s on 16 vCPUs (Intel Xeon).", "starts for a second search with the learned potential PET-MAD and D3(BJ) (74 atoms): 119 s on 8 vCPUs (Intel Xeon).", "searches for saddles and their ends with a learned potential, and not DFT (74 atoms): 28 s on one shared H100.", "single points on a second search's paths with the learned potential PET-MAD and D3(BJ) (74 atoms): 33 s on 4 vCPUs (Intel Xeon).", "r²SCAN+rVV10 relaxation of a molecule in the DFT code, with the learned potential PET-MAD choosing the steps (2 atoms): 11 s on 8 vCPUs (AMD EPYC).", "r²SCAN+rVV10 single point of a molecule in the DFT code, with a search for lower electronic states (2 atoms): 17 s on 8 vCPUs (AMD EPYC).", "r²SCAN+rVV10 search for saddles and their ends in the DFT code, with the learned potential PET-MAD choosing the steps (74 atoms): 1,194 s on 16 vCPUs (AMD EPYC).", "rev-vdW-DF2 single point, with a search for lower electronic states, 2 runs (72 to 74 atoms): 96 to 150 s each on 16 vCPUs (AMD EPYC, Intel Xeon 6975P-C).", "RPBE single point, with a search for lower electronic states, 2 runs (72 to 74 atoms): 96 to 146 s each on 16 vCPUs (AMD EPYC 9755, Intel Xeon).", "HSE06-D3(BJ) single point, with a search for lower electronic states (74 atoms): 23 s on one H100.", "ωB97M-V single point, with a search for lower electronic states (74 atoms): 75 s on one H100.", "rev-vdW-DF2 single point of a molecule in the DFT code, with a search for lower electronic states (2 atoms): 9 s on 8 vCPUs (AMD EPYC).", "RPBE single point of a molecule in the DFT code, with a search for lower electronic states (2 atoms): 6 s on 8 vCPUs (AMD EPYC).", "HSE06-D3(BJ) single point of a molecule in the DFT code, with a search for lower electronic states (2 atoms): 12 s on 8 vCPUs (AMD EPYC).", "ωB97M-V single point of a molecule in the DFT code, with a search for lower electronic states (2 atoms): 30 s on 8 vCPUs (AMD EPYC).", "HSE06-D3(BJ) single point, with a search for lower electronic states (72 atoms): 840 s on 16 vCPUs (AMD EPYC).", "ωB97M-V single point, with a search for lower electronic states (72 atoms): 2,442 s on 16 vCPUs (AMD EPYC).", "rev-vdW-DF2 single points on 3 structures in the DFT code, with a search for lower electronic states (74 atoms): 328 s on 16 vCPUs (AMD EPYC).", "RPBE single points on 3 structures in the DFT code, with a search for lower electronic states (74 atoms): 258 s on 16 vCPUs (AMD EPYC).", "HSE06-D3(BJ) single points on 3 structures in the DFT code, with a search for lower electronic states (74 atoms): 3,519 s on 16 vCPUs (AMD EPYC 9755).", "ωB97M-V single points on 3 structures in the DFT code, with a search for lower electronic states (74 atoms): 9,775 s on 16 vCPUs (AMD EPYC).", "r²SCAN+rVV10 force constants by finite differences in the DFT code, 4 runs (72 to 74 atoms): 853 to 2,403 s each on 16 vCPUs (AMD EPYC, Intel Xeon).", "r²SCAN+rVV10 force constants by finite differences in the DFT code (2 atoms): 25 s on 8 vCPUs (AMD EPYC)."]}